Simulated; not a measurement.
{"formula": "TmWO4Br", "space_group": "P-1", "property": "orbital make-up of the electronic states", "method": {"name": "r²SCAN, with Löwdin's projections of the states", "program": "our DFT code", "known_error": "In our tests on 61 crystals, our DFT code and VASP agreed within 0.05 eV on a centre and 1 point on a share nine times in ten, but another choice of orbitals often changes a share by 10 to 60% of itself, and typically moves a centre by 0.1 eV, or by 0.3 for an early metal's d and 0.7 for a metal's p."}, "notes": ["Our DFT code projects the states on free atoms' orbitals, made orthogonal by Löwdin's method, and our own script averages over energy, so counts and shares are approximate.", "A shell's centre is the mean energy of the middle 80% of its filled states, over all its element's atoms, and its marks are the means around their 10% and 90% points. Its count includes its share of the bonds, so a formally empty shell has one too.", "What a shell has below the lowest energy that is counted, as in the 2s bands of N, O and F, is left out, so its count can be short.", "Energies are from the valence-band top, and states are counted down to −12 eV. A shell may have gaps between its marks, so its centre is a mean and needn't be a level. Weight in a distant band can pull a mark far out, and the centre too.", "The shares of the highest filled and the lowest empty state are means over any states that are degenerate with them. Those within 0.3 eV can differ, since a flatter band nearby can outweigh that state.", "The rest of the states lies in shells that aren't named, such as most elements' outer s, or in no orbital, as between the atoms. Most metals' empty p shells aren't projected on, so their neighbours' counts and shares take in part of that weight.", "The d shell of Tm is wide enough to take in part of the neighbours' states, so its weight in the filled states can be too high.", "These states are calculated without spin–orbit coupling, which would split Br 4p and W 5d.", "The remaining notes are on the crystal's structure and ground state.", "Tm is calculated as trivalent, with its 4f electrons held in the core, so their moment and levels are left out. Its PAW file is pslibrary's, regenerated with an added f projector that was set by agreement with VASP.", "Tm's empty 4f level may really lie below the conduction band, and narrow the gap.", "The gap in r²SCAN is usually too narrow, unless a real 4f level lies inside it.", "The ground state's values with spin–orbit coupling are our DFT code's without it, plus the changes that VASP finds in r²SCAN, since our DFT code can't add it with our PAW files that hold 4f electrons in the core."], "values": {"filled_shells": {"Tm 5d": {"electrons_per_atom": 1.2, "centre_eV": -3.99, "lower_mark_eV": -5.9, "upper_mark_eV": -1.5}, "W 5d": {"electrons_per_atom": 3.1, "centre_eV": -5.33, "lower_mark_eV": -6.1, "upper_mark_eV": -4.2}, "O 2p": {"electrons_per_atom": 4.8, "centre_eV": -3.82, "lower_mark_eV": -5.8, "upper_mark_eV": -2.0}, "Br 4p": {"electrons_per_atom": 5.5, "centre_eV": -1.31, "lower_mark_eV": -3.0, "upper_mark_eV": -0.6}}, "shares_within_0.3_eV_of_the_valence_band_top_percent": {"Br 4p": 93, "Tm 5d": 4, "O 2p": 2, "the rest": 1}, "shares_within_0.3_eV_of_the_conduction_band_bottom_percent": {"W 5d": 54, "O 2p": 22, "Tm 5d": 19, "Br 4p": 1, "the rest": 4}, "shares_of_the_highest_filled_state_percent": {"Br 4p": 93, "Tm 5d": 4, "O 2p": 2, "the rest": 1}, "shares_of_the_lowest_empty_state_percent": {"W 5d": 54, "Tm 5d": 24, "O 2p": 18, "Br 4p": 1, "the rest": 3}}, "structure": {"cell": {"a": 6.906, "b": 7.16, "c": 10.757, "alpha": 102.12, "beta": 108.46, "gamma": 95.4}, "sites": [["Tm", "2i", 0.1238, 0.3341, 0.2353], ["Tm", "2i", 0.1701, 0.0971, 0.7315], ["W", "2i", 0.2233, 0.817, 0.1331], ["W", "2i", 0.2675, 0.5831, 0.6254], ["O", "2i", 0.09, 0.0092, 0.1869], ["O", "2i", 0.1535, 0.6241, 0.1986], ["O", "2i", 0.1487, 0.7373, 0.9557], ["O", "2i", 0.1579, 0.7776, 0.7049], ["O", "2i", 0.1599, 0.4992, 0.4456], ["O", "2i", 0.23, 0.3882, 0.697], ["O", "2i", 0.464, 0.3479, 0.333], ["O", "2i", 0.506, 0.1064, 0.7967], ["Br", "2i", 0.2348, 0.9844, 0.4788], ["Br", "2i", 0.313, 0.2759, 0.016]], "relaxed_in": "r²SCAN", "starting_structure": "a calculated one from the Materials Project"}, "ground_state": {"method": "r²SCAN", "program": "our DFT code", "energy_above_hull_meV_per_atom": 0, "magnetic_order_without_4f_moments": "none"}, "run_times": {"this_property": ["Our DFT code, r²SCAN single point with density of states (28 atoms, 48 k-points, 432-point k-mesh for the density of states): 1.8 min on 16 vCPUs (AMD EPYC)."]}}